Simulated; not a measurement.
{"film": "amorphous In–Ga–Zn oxide (In:Ga:Zn = 2:2:1)", "defect": "one added Cl", "series": "Added Cl atoms in amorphous In–Ga–Zn oxide (In:Ga:Zn = 2:2:1), from site to site", "method": "Plane-wave PAW DFT in our DFT code, at the one k-point (¼, ¼, ¼) and at the film's own fixed lattice. r²SCAN found the structures, with the middle of a smooth cutoff at 330 eV in the searches and then at 540 eV. HSE06, DD-PBE0 and HISS are single points at those structures, at 510 eV. DD-PBE0 has 1/ε∞ = 0.278 of exact exchange, by the film's calculated ε∞, and HISS is a double range-separated hybrid. An even number of electrons was relaxed without spin, and then tested for a lower magnetic state in r²SCAN, but not in the hybrids. \"HSE06, relaxed\" is no single point, but has each structure converged again in HSE06. At each charge DFT relaxed starting structures about the site. Where a first round of those gave a form of the wanted sort, with an even number of electrons, a learned potential proposed more. The lowest form of that sort was taken, which needn't be the lowest in the cell. Where hops were searched, it then settled, step by step, into any lower minimum that it reaches with its charge kept, either over less than 0.2 eV or, if that minimum is no hop away, by a way no higher than its lowest hop. The film wasn't annealed about it. Only the ion Cl⁻ was searched, between the film's atoms or in the place of an O that it pushes out. The first starts lay within about 3.5 Å of the chosen O, and were followed wherever they relaxed to. A formation energy has the Fermi level at the same method's conduction edge, counts Cl from ½Cl₂ at rest, and has Kumagai and Oba's correction for a charge's images. The edges are from a 2×2×2 mesh through Γ. Electrons that spread over more than a quarter of the atoms are the band's, and give no value. Atoms' charges and spins, lengths and harmonic wavenumbers are r²SCAN's, the last with all but the defect's own atoms held. A free energy adds the ideal gases, those atoms' modes and an O₂'s spin states, less the chosen O's three modes for each O of the film that those atoms include or replace, and no other change in the film's vibrations or edges. To see whether the glass itself had relaxed, each of r²SCAN's forms was undone and relaxed, which can miss a gain. A form one hop away wasn't, and may include one. It's the end of a hop that was recorded, and others may end lower. In, Ga and Zn count as bonded to O, F or N within 2.65, 2.35 and 2.5 Å, and to Cl within 0.35 more. Two anions are bonded within 2.1 Å, or 2.3 with Cl. A metal's count of O leaves out an added O₂. Its bond to O is broken or made if it passes that length by 0.15 Å on both sides. Coordinates are in Å from the middle of the defect's anions, or from the O that has most of a lone hole, as are a form's distances to the chosen site and to other forms. The film's change leaves out any atom that is added or taken out, with its bonds.", "film's_making": "The film is modelled by 8 cubic, periodic and stoichiometric cells of 168 atoms, with no surface and no hydrogen of their own. A learned potential cooled each from a melt, at 10 K/ps from 1,900 to 700 K, at no pressure. r²SCAN relaxed the cells to zero pressure, though a cube keeps a shear stress of about 1 GPa, and aged them: it put a vacancy (neutral, and +2) or a proton at each O, or a hydride beside each metal atom, relaxed, undid that and relaxed again, and kept any form that was over 0.04 eV lower with no O–O or metal–metal bond. A wider search can still find lower ones. A sputtered or ALD film isn't made so, and its structure may differ.", "known_errors": "At 30 sites of ten such defects in three compositions, r²SCAN's search was repeated with up to twice the starts and other random shakes. Of their 55 forms, 51 kept their energy within 0.05 eV. The other four differed by 0.3 to 0.5 eV (20 to 35% of r²SCAN's mean gap), two each way, so a search can miss a lower form. In cells four times as large, relaxed again in r²SCAN at the lower cutoff and with no new search, 55 formation energies moved by 0.13 eV, and 39 levels by 0.12 (root mean squares; both about 9% of that gap). Those of charged added O, of two holes and of two trapped electrons moved by up to 0.5. At the same structures, 16 r²SCAN levels differed in VASP by 0.04 eV, and 47 formation energies by 0.08 (root mean squares; 3 and 6% of that gap).", "lab_check": "No energy or level of this defect in an amorphous film was compared with a measurement, so those and their trends with composition are unchecked. In crystals, the enthalpies of making ZnCl₂, GaCl₃ and InCl₃ from their metals' oxides and Cl₂, with O₂ given off, were compared with measured ones, at 298 K and with r²SCAN's harmonic modes. HSE06's were 0.06 eV off for each Cl (a root mean square; 25% of these small enthalpies), within our bar of 0.2 eV, r²SCAN's 28%, DD-PBE0's 24% and HISS's 9%. HSE06's changes between metals were off by 12% of the measured changes, within our bar of 50%. None has dispersion, which would lower these open crystals, so errors may cancel there. HSE06's gap of amorphous InGaZnO₄ is 21% under measured ones, and DD-PBE0's and HISS's are 8 to 9% over.", "cell": {"atoms": "In28 Ga28 Zn14 O98", "side_Å": 12.92, "film's_density_g/cm³": 5.88}, "site": "cell 1, site 134, an O that was chosen at random, apart from its cell's others", "cell's_gap_eV": {"r²SCAN": 1.49, "HSE06": 2.59, "DD-PBE0": 3.56, "HISS": 3.53, "HSE06, relaxed": 2.65}, "calculated_static_permittivity_in_the_correction": 12.5, "charges": [{"charge": "−1", "starting_structures": "45", "it_is": "a chloride ion", "its_anions": [{"atom": "Cl", "its_metals_(and_how_many_O_each_has)": "In at 2.61 Å (5 O), In at 2.62 Å (5 O), In at 2.90 Å (5 O)", "Bader_charge_e": -0.69}], "from_the_chosen_site_Å": 5.5, "film's_change": {"furthest_move": "O by 0.92 Å", "move_over_0.5_Å": "1 O"}, "atoms_within_3.5_Å_xyz": "Cl 0.00 0.00 0.00; In -0.82 1.42 2.04; In 2.32 -0.76 0.94; O -2.29 1.49 0.51; O 1.53 -2.31 -0.40; In -0.51 -2.83 -0.35; O 1.50 1.35 -2.12; Zn 0.99 2.66 -0.81; O 0.38 2.90 1.01; O -1.30 -0.57 2.81; Ga -2.07 2.12 -1.25; In 2.09 -1.19 -2.14; O -2.38 -2.22 0.36; O -1.09 -2.25 -2.26; O 2.82 1.23 1.49; O 1.62 -1.08 2.88; O 3.37 -0.21 -0.86", "its_own_atoms'_wavenumbers_cm⁻¹": [276, 178, 165], "formation_energy_eV": {"r²SCAN": -0.63, "HSE06": -0.48, "DD-PBE0": -0.93, "HISS": -0.99, "HSE06, relaxed": -0.52}, "of_which_the_images'_correction_in_r²SCAN_eV": 0.1, "to_add_for_a_free_energy_eV": {"against": "1 bar of Cl₂", "100 °C": 0.35}}], "note_on_the_runs": "A run of rough relaxations has up to four, with the time of all and the steps of the longest.", "run_times": ["rough r²SCAN relaxations of a search, in our DFT code, 13 runs (168 to 169 atoms): 139 to 2,425 s each on 4 vCPUs (AMD EPYC, Intel Xeon).", "relaxations with a learned potential, and not DFT (169 atoms): 7 s on one shared H100.", "r²SCAN relaxation and single point, in our DFT code (169 atoms): 249 s on 8 vCPUs (Intel Xeon).", "single points in HSE06, DD-PBE0, HISS, with the search for lower states, in our DFT code (169 atoms): 45 s on one H100.", "HSE06 relaxation and single point, in our DFT code (169 atoms): 31 s on one H100.", "r²SCAN force constants by finite differences, in our DFT code, 2 runs (168 to 169 atoms): 196 to 722 s each on 8 vCPUs (AMD EPYC, Intel Xeon).", "the molecule Cl₂ in each method, with its modes, in our DFT code (2 atoms): 482 s on 8 vCPUs (Intel Xeon).", "rough r²SCAN relaxations of a search, in our DFT code (168 atoms): 8 s on one H200.", "r²SCAN relaxation and single point, in our DFT code (168 atoms): 14 s on one H100.", "single points in HSE06, DD-PBE0, HISS, with the search for lower states, in our DFT code (168 atoms): 48 s on one H200.", "HSE06 relaxation and single point, in our DFT code (168 atoms): 25 s on one H200.", "single points in r²SCAN, HSE06, DD-PBE0, HISS, with the search for lower states, in our DFT code (168 atoms): 119 s on one H200.", "single points in HSE06, with the search for lower states, in our DFT code (168 atoms): 37 s on one H200."]}